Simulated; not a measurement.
{"formula": "KSbSe2", "space_group": "P-1", "property": "large polarons", "method": {"name": "r²SCAN+rVV10, by Fröhlich's model and Feynman's solution of it, from the band masses, the Born charges and the vibrations at Γ, with the response to a field in r²SCAN", "program": "dft", "known_error": "In our tests on six simple semiconductors and halides, the electrons' coupling lay within 20% of the value that follows from measurements in five (listed by Devreese, arXiv:cond-mat/0004497) and was half of it in CuCl (whose measured phonon we took from memory), and holes, edges of d or f bands and compounds of Pb, Bi or Po weren't tested."}, "notes": ["Spin–orbit coupling is left out. Where an edge is made of the levels of Sb or Se, other than s levels, it can change that carrier's mass severalfold, and the other values change with the mass.", "Masses are in electron masses, at the polar phonons' energy from each band edge, and α is the Fröhlich coupling. The model leaves out short-range forces, which can trap a carrier whatever its α.", "Here k is in the reciprocal vectors of the cell that is given.", "The remaining notes are on the crystal's structure and ground state.", "The gap in r²SCAN+rVV10 is typically 20 to 30% too narrow, by our tests."], "caution": "Some of these results are doubtful; see the notes after them.", "structure": {"cell": {"a": 6.435, "b": 6.435, "c": 12.427, "alpha": 99.34, "beta": 99.13, "gamma": 103.32}, "sites": [["K", "2i", 0.063, 0.3236, 0.1538], ["K", "2i", 0.4125, 0.7244, 0.5868], ["Sb", "2i", 0.0772, 0.1989, 0.65], ["Sb", "2i", 0.4897, 0.7742, 0.087], ["Se", "2i", 0.0681, 0.216, 0.4066], ["Se", "2i", 0.1009, 0.2142, 0.8796], ["Se", "2i", 0.4757, 0.8155, 0.8628], ["Se", "2i", 0.493, 0.2524, 0.6753]], "relaxed_in": "r²SCAN+rVV10", "starting_structure": "a measured one from the Crystallography Open Database"}, "values": {"electron_frohlich_coupling": null, "electron_polaron_binding_meV": null, "electron_polaron_mass_m_e": null, "hole_frohlich_coupling": null, "hole_polaron_binding_meV": null, "hole_polaron_mass_m_e": null, "mean_longitudinal_polar_phonon_meV": null}, "ground_state": {"method": "r²SCAN+rVV10", "program": "dft", "energy_above_hull_meV_per_atom": 0, "magnetic_order": "none"}, "notes_on_the_results": {"notes": ["A polar vibration is so soft that the coupling depends on small errors in the forces. The lowest polar one lies at 24 cm⁻¹, and its kinetic energy is 53% Sb and 43% Se. Adding (2.5 meV)² to the square of each vibration's energy changes the coupling by more than our limit of 8%.", "ε∞ is 6.62 and ε₀ is 25.7, and 1/ε∞ − 1/ε₀, as a mean over directions, is 0.0974. The longitudinal polar modes that screen most lie between 4 and 28 meV. One mean stands for them only roughly. Of all this, only ε∞ counts as a value.", "Electrons, at a point near k = (−0.49, 0.15, 0.32): the conductivity mass is 0.48, and α uses ⟨√m⟩² = 0.81. Summed over the polar modes, α is 2.85, and with a mean phonon of 15 meV the length √(ħ/2mω) is 17.7 Å. The polaron is bound by 44.6 meV, and its mass is 1.4. With the band's anisotropy, the coupling is taken to add to the polaron's mass as α = 4.38 would in a round band. By direction and band, the masses run from about 0.18 to 4.4 or more, so one mass stands for them only roughly. Another valley at the zone-boundary point k = (0, 0.5, 0), 0.11 eV further from the gap, is left out. None of these numbers for the electrons counts as a value, since they rest on that soft vibration.", "Holes, at the zone-boundary point k = (0, 0.5, 0): the conductivity mass is 3.6, and α uses ⟨√m⟩² = 4.2. Summed over the polar modes, α is 6.46, and with a mean phonon of 15 meV the length √(ħ/2mω) is 7.8 Å. The polaron is bound by 110 meV, and its mass is 49. By direction and band, the masses run from about 2.5 to 8.0 or more, so one mass stands for them only roughly. The polaron's binding and mass are unsure, since so strongly coupled a carrier may well trap itself and hop, which a large polaron's model doesn't describe. None of these numbers for the holes counts as a value, since they rest on that soft vibration, and since in r²SCAN+rVV10 another valley at the zone-boundary point k = (0.5, 0, 0), or a flat stretch of the band, lies within 0.05 eV of their edge, and the model leaves that out."]}, "run_times": {"this_property": ["r²SCAN+rVV10 finite-difference Γ-point phonons with their ground state (16 atoms, 36 k-points): 9.9 min on 16 vCPUs (Intel Xeon).", "r²SCAN DFPT permittivity and Born charges with their ground state (16 atoms, 36 k-points, further k-points of its own for the field's response): 8.1 min on 4 vCPUs (Intel Xeon Platinum 8259CL).", "r²SCAN+rVV10 single point with band energies, 2 runs (16 atoms, 24 k-points): 37 s (bands at 189 k-points) and 40 s (bands at 393 k-points) on 16 vCPUs (Intel Xeon).", "r²SCAN+rVV10 single point with band energies, 2 runs (16 atoms, 24 k-points, bands at 1 k-point): 18 s each on 4 vCPUs (Intel Xeon).", "r²SCAN+rVV10 single point with band energies, 5 runs (16 atoms, 24 k-points): from 7 s (bands at 15 k-points) to 11 s (bands at 22 k-points) on 16 vCPUs, summing to 42 s.", "Together these used 3.7 vCPU-hours."]}}